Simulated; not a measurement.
{"formula": "Yb2Cu2O5", "space_group": "Pna2_1", "property": "a calculation that gave no result", "of": {"calculation": "relaxation and ground state"}, "method": {"name": "r²SCAN+U (U = 3 eV on Cu)", "program": "dft"}, "structure": {"cell": {"a": 10.729, "b": 3.435, "c": 12.353}, "sites": [["Yb", "4a", 0.0416, 0.2231, 0], ["Yb", "4a", 0.2088, 0.2269, 0.3304], ["Cu", "4a", 0.0093, 0.339, 0.7174], ["Cu", "4a", 0.2392, 0.161, 0.6134], ["O", "4a", 0.072, 0.278, 0.5674], ["O", "4a", 0.075, 0.728, 0.3544], ["O", "4a", 0.125, 0.313, 0.1654], ["O", "4a", 0.174, 0.729, 0.9734], ["O", "4a", 0.177, 0.218, 0.7664]], "relaxed_in": null, "starting_structure": "a measured one from the Crystallography Open Database"}, "notes_on_the_results": {"notes": ["It was stopped before it finished."]}, "run_times": {"relaxation_and_ground_state": ["The learned potential PET-MAD, first guess at the structure, which DFT may not use (36 atoms): 15 s on 4 vCPUs (AMD EPYC).", "r²SCAN+U single point, with its SCF unconverged, 17 runs (spin-polarised): from 6.3 min (36 atoms, 24 k-points) to 3.8 h (36 atoms, 28 k-points, light settings) on 16 vCPUs, summing to 7.5 h.", "r²SCAN+U single point, 81 runs (spin-polarised): from 4.0 min to 1.7 h (both of those: 36 atoms, 28 k-points, light settings) on 16 vCPUs, summing to 37 h.", "r²SCAN+U single point, 7 runs (spin-polarised): from 10 min (36 atoms, 108 k-points) to 50 min (72 atoms, 16 k-points, light settings) on 32 vCPUs, summing to 3.8 h.", "r²SCAN+U single point (36 atoms, 28 k-points, light settings): 4.1 min on 4 vCPUs (Intel Xeon).", "r²SCAN+U search for the lowest filling of the orbitals (36 atoms, 6 k-points, spin-polarised, light settings): 19 min on 4 vCPUs (Intel Xeon).", "r²SCAN+U search for the lowest filling of the orbitals (36 atoms, 6 k-points, spin-polarised, light settings): 3.5 min on 16 vCPUs (Intel Xeon).", "r²SCAN+U relaxation, 2 runs (36 atoms, spin-polarised): 17 min (24 k-points, 6 steps) and 29 min (108 k-points, 5 steps) on 16 vCPUs (Intel Xeon).", "r²SCAN+U relaxation, 3 runs (36 atoms, 108 k-points, spin-polarised): from 41 min (5 steps) to 97 min (10 steps) on 32 vCPUs (Intel Xeon), summing to 3.3 h.", "r²SCAN+U relaxation, with its SCF unconverged, 2 runs (36 atoms, 108 k-points, spin-polarised): 19 to 20 min each on 16 vCPUs (Intel Xeon).", "Together these used 965 vCPU-hours."]}}